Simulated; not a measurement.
{"formula": "Sc4Ru3Cu", "space_group": "P4/mmm", "property": "electric field gradients and quadrupole couplings", "method": {"name": "r²SCAN", "program": "dft", "known_error": "In our tests on 74 crystals, 83 quadrupole couplings of various elements lay typically 10% from the measured ones, and within 25% four times in five, though small ones can be far off."}, "notes": ["The gradients are for atoms at rest. Vzz is the tensor's principal value of largest size. A coupling is the size of eQVzz/h, for the isotope's tabulated quadrupole moment Q (Stone, IAEA, INDC(NDS)-0833, 2021). A site's number counts its element's sites in the structure's order."], "caution": "Some of these results are doubtful; see the notes after them.", "values": {"sites": {"Sc": {"Vzz_1e21_V_per_m2": -1.15, "asymmetry": 0.81, "isotope": "45Sc", "quadrupole_coupling_size_MHz": 6.11, "highest_NQR_line_MHz": 1.22}, "Ru1": {"Vzz_1e21_V_per_m2": -0.81, "asymmetry": 0.0, "isotope": "101Ru", "quadrupole_coupling_size_MHz": 9.05, "highest_NQR_line_MHz": 2.71}, "Ru2": {"Vzz_1e21_V_per_m2": -7.93, "asymmetry": 0.0, "isotope": "101Ru", "quadrupole_coupling_size_MHz": 88.2, "highest_NQR_line_MHz": 26.5}, "Ru3": {"Vzz_1e21_V_per_m2": 7.48, "asymmetry": 0.0, "isotope": "101Ru", "quadrupole_coupling_size_MHz": 83.2, "highest_NQR_line_MHz": 24.9}, "Cu": {"Vzz_1e21_V_per_m2": 0.22, "asymmetry": 0.0, "Vzz_axis": "along c", "isotope": "63Cu", "quadrupole_coupling_size_MHz": 1.16, "highest_NQR_line_MHz": 0.582}}}, "structure": {"cell": {"a": 4.527, "c": 6.394}, "sites": [["Sc", "4i", 0, 0.5, 0.2445], ["Ru", "1a", 0, 0, 0], ["Ru", "1b", 0, 0, 0.5], ["Ru", "1c", 0.5, 0.5, 0], ["Cu", "1d", 0.5, 0.5, 0.5]], "relaxed_in": "r²SCAN", "starting_structure": "a calculated one from the Alexandria database"}, "ground_state": {"method": "r²SCAN", "program": "dft", "energy_above_hull_meV_per_atom": 0, "magnetic_order": "none"}, "notes_on_the_results": {"notes": ["At Cu, a coarser mesh of k-points changes the gradient by 15%.", "By Löwdin's projections, Cu's d orbitals hold 9.70 electrons, and dxy + dx²−y² − (dxz + dyz)/2 − dz² is 0.00, with z along the axis of Vzz. These counts move charge from anions to cations, so they compare only between sites with like neighbours, and to about 0.03 electron. A positive imbalance makes Vzz more positive, but uneven p orbitals, which aren't counted, often outweigh it.", "At Sc, Ru1, Ru2 and Ru3, a coarser mesh of k-points may change the gradient by up to a quarter, or by 0.04 × 10²¹ V/m² where it is small.", "Where the asymmetry is near 1, Vzz's sign and axis say little."]}, "run_times": {"this_property": ["r²SCAN single point with electric field gradients (8 atoms, 2,916 k-points): 19 s on 16 vCPUs (AMD EPYC).", "r²SCAN single point with electric field gradients (8 atoms, 1,372 k-points): 28 s on 4 vCPUs (AMD EPYC).", "r²SCAN single point (8 atoms, 640 k-points): 23 s on 4 vCPUs (AMD EPYC).", "Together these used 8.5 vCPU-minutes."]}}